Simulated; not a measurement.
{"formula": "CaAl", "space_group": "Pbcm", "property": "electric field gradients and quadrupole couplings", "method": {"name": "r²SCAN", "program": "dft", "known_error": "In our tests on 74 crystals, 83 quadrupole couplings of various elements lay typically 10% from the measured ones, and within 25% four times in five, though small ones can be far off."}, "notes": ["The gradients are for atoms at rest. Vzz is the tensor's principal value of largest size. A coupling is the size of eQVzz/h, for the isotope's tabulated quadrupole moment Q (Stone, IAEA, INDC(NDS)-0833, 2021). A site's number counts its element's sites in the structure's order."], "caution": "Some of these results are doubtful; see the notes after them.", "values": {"sites": {"Ca1": {"Vzz_1e21_V_per_m2": -1.77, "asymmetry": 0.02, "isotope": "43Ca", "quadrupole_coupling_size_MHz": 1.74, "highest_NQR_line_MHz": 0.373}, "Ca2": {"Vzz_1e21_V_per_m2": -1.2, "asymmetry": 0.1, "isotope": "43Ca", "quadrupole_coupling_size_MHz": 1.19, "highest_NQR_line_MHz": 0.254}, "Al1": {"Vzz_1e21_V_per_m2": 1.41, "asymmetry": 0.33, "Vzz_axis": "at 80° to its shortest bond (to Al)", "isotope": "27Al", "quadrupole_coupling_size_MHz": 5.0, "highest_NQR_line_MHz": 1.47}, "Al2": {"Vzz_1e21_V_per_m2": -0.89, "asymmetry": 0.35, "Vzz_axis": "at 87° to its shortest bond (to Al)", "isotope": "27Al", "quadrupole_coupling_size_MHz": 3.15, "highest_NQR_line_MHz": 0.924}}}, "structure": {"cell": {"a": 6.07, "b": 11.888, "c": 5.746}, "sites": [["Ca", "4d", 0.1009, 0.166, 0.25], ["Ca", "4d", 0.3411, 0.4812, 0.25], ["Al", "4c", 0.5921, 0.25, 0], ["Al", "4d", 0.1652, 0.8979, 0.25]], "relaxed_in": "r²SCAN", "starting_structure": "a calculated one from the Alexandria database"}, "ground_state": {"method": "r²SCAN", "program": "dft", "energy_above_hull_meV_per_atom": 14, "magnetic_order": "none"}, "notes_on_the_results": {"notes": ["By Löwdin's projections, Al1's p orbital along the axis of Vzz holds 0.74 electrons, and the two across it 0.83 each on average; Al2's p orbital along the axis of Vzz holds 1.00 electrons, and the two across it 0.83 each on average. These counts move charge from anions to cations, so they compare only between sites with like neighbours, and to about 0.03 electron. In our tests an imbalance of under 0.2 electron followed the gradient poorly.", "At Ca1 and Ca2, a coarser mesh of k-points may change the gradient by up to a quarter, or by 0.04 × 10²¹ V/m² where it is small.", "The remaining notes are on the crystal's structure and ground state.", "Another structure of this formula, one built by analogy with a form of EuAl, in space group Pmmn, lies 14 meV per atom below the crystal."]}, "run_times": {"this_property": ["r²SCAN single point with electric field gradients, 2 runs (16 atoms): 9 s (448 k-points) and 20 s (216 k-points) on 16 vCPUs.", "r²SCAN single point (16 atoms, 216 k-points): 19 s on 16 vCPUs (Intel Xeon).", "Together these used 13 vCPU-minutes."]}}